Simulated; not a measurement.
{"formula": "RbTl2MoBr8", "space_group": "P2/m", "property": "electric field gradients and quadrupole couplings", "method": {"name": "r²SCAN+U+rVV10 (U = 2.7 eV on Mo)", "program": "dft", "known_error": "In our tests on 74 crystals, none a known magnet or with a U, 83 quadrupole couplings lay typically 10% from the measured ones, but small ones can be far off, and in four salts with nearly degenerate d orbitals Fe's Mössbauer splittings were mostly 1.6 to 3 times too large."}, "notes": ["The gradients are for atoms at rest. Vzz is the tensor's principal value of largest size. A coupling is the size of eQVzz/h, for the isotope's tabulated quadrupole moment Q (Stone, IAEA, INDC(NDS)-0833, 2021). A site's number counts its element's sites in the structure's order.", "Spin–orbit coupling is left out, which can move the gradients at and beside Tl. In our tests it moved some heavy elements' by next to nothing, and Bi's in Bi₂Se₃ by over half.", "We haven't compared a gradient at Tl with measurement, so the known error doesn't cover it.", "The gradients are those of the magnetic state, whose order, uneven filling of the orbitals or slight distortion can give a site a gradient or an asymmetry that the structure's symmetry forbids. Where it makes a site's atoms differ, the largest is given. An NQR line leaves out the hyperfine field of that order, which would split it.", "The remaining notes are on the crystal's structure and ground state.", "r²SCAN+U+rVV10 can choose the wrong magnetic order, or give one to a crystal that really has none."], "caution": "Some of these results are doubtful; see the notes after them.", "structure": {"cell": {"a": 6.363, "b": 9.264, "c": 7.188, "beta": 111.86}, "sites": [["Rb", "1a", 0, 0, 0], ["Tl", "2k", 0, 0.2481, 0.5], ["Mo", "1b", 0, 0.5, 0], ["Br", "2m", 0.2966, 0, 0.6901], ["Br", "2n", 0.2437, 0.5, 0.7814], ["Br", "4o", 0.2584, 0.3032, 0.2341]], "relaxed_in": "r²SCAN+U+rVV10 (U = 2.7 eV on Mo)", "starting_structure": "a calculated one from the Alexandria database"}, "values": {"sites": {"Rb": {"Vzz_1e21_V_per_m2": 2.53, "asymmetry": 0.87, "isotope": "87Rb", "quadrupole_coupling_size_MHz": 8.17, "highest_NQR_line_MHz": 4.57}, "Tl": {"Vzz_1e21_V_per_m2": 7.68, "asymmetry": 0.45}, "Mo": {"Vzz_1e21_V_per_m2": 1.08, "asymmetry": 0.74, "isotope": "95Mo", "quadrupole_coupling_size_MHz": 0.575, "highest_NQR_line_MHz": 0.159}, "Br1": {"Vzz_1e21_V_per_m2": 26.4, "asymmetry": 0.36, "Vzz_axis": "along b", "isotope": "79Br", "quadrupole_coupling_size_MHz": 197, "highest_NQR_line_MHz": 101}, "Br2": {"Vzz_1e21_V_per_m2": 13.7, "asymmetry": 0.86, "Vzz_axis": "towards a neighbouring Mo", "isotope": "79Br", "quadrupole_coupling_size_MHz": 103, "highest_NQR_line_MHz": 57.3}, "Br3": {"Vzz_1e21_V_per_m2": -22.3, "asymmetry": 0.62, "Vzz_axis": "at 90° to its shortest bond (to Mo)", "isotope": "79Br", "quadrupole_coupling_size_MHz": 166, "highest_NQR_line_MHz": 88.2}}}, "ground_state": {"method": "r²SCAN+U+rVV10", "program": "dft", "energy_above_hull_meV_per_atom": 72, "magnetic_order": "antiferromagnetic", "kind_of_order_is_decided_in_this_method": false}, "notes_on_the_results": {"notes": ["By Löwdin's projections, Br1's p orbital along the axis of Vzz holds 1.62 electrons, and the two across it 1.88 each on average; Br2's p orbital along the axis of Vzz holds 1.68 electrons, and the two across it 1.79 each on average; Br3's p orbital along the axis of Vzz holds 1.93 electrons, and the two across it 1.71 each on average. These counts move charge from anions to cations, so they compare only between sites with like neighbours, and to about 0.03 electron. In our tests such counts followed large changes of a gradient, but not always those of about 10%.", "Where the asymmetry is near 1, Vzz's sign and axis say little.", "The remaining notes are on the crystal's structure and ground state.", "The electrons with a U may settle in several states, and this is the lowest that a search found in this cell.", "The gap in r²SCAN+U+rVV10 may be too narrow, but a U on Mo or W can also open a gap in a crystal that is really a metal."]}, "run_times": {"this_property": ["r²SCAN+U+rVV10 single point with electric field gradients (24 atoms, 60 k-points, spin-polarised): 54 s on 16 vCPUs (Intel Xeon).", "r²SCAN+U+rVV10 single point (24 atoms, 60 k-points, spin-polarised): 56 s on 16 vCPUs (Intel Xeon).", "Together these used 29 vCPU-minutes."]}}